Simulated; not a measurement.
{"formula": "H", "space_group": "Pa-3", "property": "lattice thermal conductivity", "of": {"temperature_K": 600}, "method": {"name": "the phonons' Boltzmann equation with three-phonon, four-phonon and isotope scattering, and wave-like tunnelling between branches, on forces from r²SCAN+rVV10", "program": "The DFT code, phono3py 4.13 and FourPhonon 1.3, with our own scripts for the force constants", "known_error": "In our tests near 300 K, some in PBEsol, crystals that were too anharmonic for this method or had imaginary modes came out at 0.3 to 4 times the measured value."}, "notes": ["Wavevectors q are in the reciprocal axes of the conventional cell.", "The remaining notes are on the crystal's structure and ground state.", "In a crystal of molecules, the gap in r²SCAN+rVV10 was typically 35 to 45% narrower than by G₀W₀ in our tests."], "caution": "Some of these results are doubtful; see the notes after them.", "values": {"conductivity_W_per_m_K": null}, "structure": {"cell": {"a": 4.563}, "sites": [["H", "8c", 0.047, 0.047, 0.047]], "relaxed_in": "r²SCAN+rVV10", "starting_structure": "a calculated one from the Materials Cloud three-dimensional crystals database, as copied in the data set Massive Atomic Diversity"}, "ground_state": {"method": "r²SCAN+rVV10", "program": "dft", "energy_above_hull_meV_per_atom": 0, "magnetic_order": "none"}, "notes_on_the_results": {"notes": ["The conductivity isn't settled, since in displacements as large as thermal motion's at 600 K the cubic forces are 72.9% of the harmonic ones, and we trust force constants of the lattice at rest only up to 30%. The fitted force constants give no imaginary phonon.", "Its phonons' widths are on average 100.0% of their frequencies, counting none as over 100%, where we trust this perturbation theory only up to 8%. Without four-phonon scattering, whose calculated rates are unsure once they are so high, the mean width would be 33.6%. Much of the heat would pass by tunnelling between modes, which this method overestimates in a crystal of weakly bound layers, chains or molecules. The solution itself came to 0.01 W/(m K), as a mean over directions. That and the figures below may be far off, and count as no values. In our tests, crystals that were too anharmonic mostly came out at 0.4 to 0.9 times their measured conductivities, but CuI at 4 times. The force constants were fitted to the forces in 78 randomly displaced supercells.", "The heat capacity is 2.87 MJ/(m³ K). In displacements as large as classical thermal motion's, the cubic forces are 73% of the harmonic ones. The strongest bonds set that figure, which says little of a loosely held atom. Over all the modes, most of which carry little heat, the phonons' widths are on average 100.0% of their frequencies, and would be 33.6% without four-phonon scattering. Four-phonon collisions make 100% of the scattering of those that carry the heat.", "Half of the heat is carried by phonons below 37 cm⁻¹, and nine tenths below 82, in a spectrum that reaches 4417 and whose widest gap runs from 257 to 4402. Half is carried by free paths of over 0.00 nm, in modes that hold 0.23% of the heat capacity. Half is carried by phonons that are faster than 3.3 km/s, and half by those that live longer than 0.00 ps. These medians follow whichever modes still carry the heat, so more scattering can raise them.", "By frequency, 50% of the heat is carried below 40 cm⁻¹, and from there, in steps of 20 cm⁻¹, the shares are 28, 11, 5 and 4%, with 2% above 120. By branch, counted from the lowest at each wavevector, the first 6 carry 42, 22, 34, 1, 0 and 0%, and the other 18 together 1%.", "These are the 8 modes with the largest shares of the heat on this mesh of 1,331 wavevectors, each with its number of equivalent wavevectors, its frequency, speed and lifetime, and their joint share: branch 3 at q = (1/11, 0, 0), ×6, 24 cm⁻¹, 3.6 km/s, 0.00 ps, 14.5%; branch 1 at q = (1/11, 0, 0), ×6, 22 cm⁻¹, 3.3 km/s, 0.00 ps, 10.2%; branch 1 at q = (1/11, 1/11, 0), ×12, 21 cm⁻¹, 2.2 km/s, 0.00 ps, 8.5%; branch 3 at q = (1/11, 1/11, 0), ×12, 41 cm⁻¹, 4.3 km/s, 0.00 ps, 7.6%; branch 2 at q = (1/11, 0, 0), ×6, 22 cm⁻¹, 3.3 km/s, 0.00 ps, 6.2%; branch 2 at q = (1/11, 1/11, 0), ×12, 31 cm⁻¹, 3.3 km/s, 0.00 ps, 3.4%; branch 1 at q = (2/11, 1/11, 1/11), ×24, 41 cm⁻¹, 2.6 km/s, 0.00 ps, 3.4%; branch 1 at q = (2/11, 0, 1/11), ×12, 37 cm⁻¹, 3.0 km/s, 0.00 ps, 2.2%. The modes nearest Γ also stand for the longer waves that the mesh misses, so their shares, and those of the lowest frequencies, depend on the mesh. The four-phonon rates are sampled at random, so the lifetime and share of a mode that is scattered mostly that way can be far off.", "It would be the same with one isotope of each element, and the same by relaxation times. Tunnelling between modes gives 100% of it, or 0.01 W/(m K), which is left out of the shares of the heat above. In grains of 100 nm, whose walls scatter every phonon, it is 0.01 W/(m K), or 100% as much. That includes 0.01 W/(m K) of tunnelling, which was calculated again with the walls' scattering added to the modes' widths. Of the heat in those grains, tunnelling aside, half is carried below 37 cm⁻¹ and nine tenths below 82, and the lowest three branches carry 98%. Tunnelling isn't calculated again for the mean value with one isotope of each element, but is held at 0.01 W/(m K). No value is given without four-phonon scattering, since it came out over three times as high or unphysical, as can happen where a mode has almost no three-phonon decay on the mesh.", "By the fitted force constants, the lowest optical mode at Γ is 124 cm⁻¹; and the lowest mode of the waves that double the cell, at X, is 108 cm⁻¹, moving the atoms mostly across the wavevector.", "At 600 K its phonons are strongly damped. Heat then also shifts their frequencies, which is left out, and can change the value by a third or more. The widths and the four-phonon share may be too high, and the conductivity too low, since the crystal has stiff bonds, with phonons up to 4417 cm⁻¹, and where such bonds swing, as in a molecular ion, this method can overstate four-phonon scattering. Hydrogen's zero-point motion is large, and its effect on the force constants is left out. In our test, r²SCAN gave LiH 1.5 times its measured conductivity, and NaH 3 times a pressed pellet's.", "A separate calculation of its harmonic spectrum, by frozen waves, found no imaginary mode at its own wavevectors."]}, "run_times": {"this_property": ["Drawing of randomly displaced supercells: 1 s on 4 vCPUs (AMD EPYC).", "r²SCAN+rVV10 single point, 68 runs: from 3 s (24 atoms, 60 k-points) to 10 s (40 atoms, 16 k-points) on 16 vCPUs, summing to 5.2 min.", "r²SCAN+rVV10 single point, 14 runs (24 atoms): from 5 s to 6 s (both of those: 24 k-points) on 4 vCPUs, summing to 71 s.", "phono3py and FourPhonon, phonon Boltzmann transport with three-phonon scattering and randomly sampled four-phonon processes, after a fit of force constants to given forces (8 atoms, 1,331 three-phonon q-points): 70 s on 16 vCPUs (Intel Xeon).", "Together these used 1.8 vCPU-hours."]}}